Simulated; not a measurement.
{"formula": "MgSiP2", "space_group": "I-42d", "property": "relaxed structure and ground state", "method": {"name": "PBE", "program": "VASP 6.6.1", "in_general": "The crystal is relaxed with density functional theory in VASP, a plane-wave PAW code, using PBE, a GGA functional, with spin. DFT starts from a learned potential's guess (PET-MAD or PET-OMat) where that lies near the starting structure, and from the starting structure too where the guess goes far. A few collinear magnetic orders are tried wherever a moment survives, and the relaxation keeps the starting symmetry unless such an order lowers it. All this is at 0 K, for perfectly ordered crystals, without zero-point energy, spin–orbit coupling, a Hubbard U or long-range dispersion forces. VASP gives the energies, forces and stresses, and our own optimiser moves the atoms and the cell, with the stress corrected for the finite cutoff."}, "structure": {"cell": {"a": 5.749, "c": 10.26}, "sites": [["Mg", "4a", 0, 0, 0], ["Si", "4b", 0, 0, 0.5], ["P", "8d", 0.2924, 0.25, 0.125]], "relaxed_in": "PBE", "starting_structure": "a calculated one from the Open Quantum Materials Database", "before_relaxation": {"space_group": "I-42d", "cell": {"a": 5.737, "c": 10.253}, "sites": [["Mg", "4a", 0, 0, 0], ["Si", "4b", 0, 0, 0.5], ["P", "8d", 0.2911, 0.25, 0.125]]}}, "values": {"volume_Å3_per_atom": 21.2, "density_g_per_cm3": 2.24, "formation_energy_eV_per_atom": -0.443, "band_gap_eV": 1.38, "least_direct_gap_eV": 1.38, "magnetic_order": "none"}, "notes_on_the_results": {"notes": ["Relaxed MgSiP₂: space group I-42d, 8 atoms in the primitive cell, 21.20 Å³ per atom, 2.24 g/cm³", "Neighbours: Mg has 4 P at 2.56 Å [MgP₄ tetrahedron, angles 105 to 120°]. Si has 4 P at 2.27 Å [SiP₄ tetrahedron]. P has 2 Si at 2.27 Å (116° apart) and 2 Mg at 2.56 Å. The shortest Mg–Mg distance is 3.85 Å, Mg–Si 3.85 Å and Si–Si 3.85 Å.", "Formation energy: −0.443 eV per atom, from hcp Mg (space group P6_3/mmc), Si (space group Fd-3m) and black P (space group Cmce; measured enthalpies start from red P or else from white P, which lies higher).", "Magnetism: no moments survive from a start with parallel spins.", "Band gap (PBE): 1.38 eV, direct, at Γ."]}, "run_times": {"this_calculation": ["VASP, PBE single point, 2 runs (8 atoms): 19 s (147 k-points) and 21 s (32 k-points, spin-polarised, light settings) on 16 vCPUs.", "The learned potential PET-OMat, finite-difference Hessian to precondition DFT's relaxation (8 atoms): 11 s on 4 vCPUs (AMD EPYC).", "VASP, PBE relaxation (8 atoms, 32 k-points, 2 steps): 15 s on 16 vCPUs (AMD EPYC).", "VASP, PBE single point with band energies (8 atoms, 75 k-points, bands at 41 k-points): 21 s on 16 vCPUs (AMD EPYC).", "Together these used 21 vCPU-minutes."]}}